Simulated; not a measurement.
{"formula": "Ga4GeSb2Te", "space_group": "I-42m", "property": "point defect", "of": {"defect": "Ge vacancy"}, "method": {"name": "r²SCAN+rVV10 supercell at one k-point, searched from several starting structures in PBEsol, corrected for its size, and set against HSE06's band edges", "program": "VASP 6.6.1, with our DFT code for the band edges and the permittivity, and pydefect 0.10.1 for the correction", "known_error": "Seven anion vacancies' levels were 0.6 eV from measured ones on average; formation energies were 0.5 eV off for Schottky and Frenkel pairs, nearly all in halides, and a like calculation of neutral oxygen vacancies was 0.8 eV off."}, "notes": ["Charges from +4 to −2 were calculated, in a supercell of 48 atoms whose images lie 11.3 Å apart. There, at one mean-value k-point, away from Γ, VASP relaxed 20 defect structures with PBEsol, and then, with r²SCAN+rVV10, the best at each charge that the defect held. A relaxation stops, often at its first step in the second functional, once it is predicted to gain under 4 meV more in the first or 8 meV in the second, and that gain is counted. One that runs out of steps may have up to 50 meV left. The size correction (after Kumagai and Oba) uses a static permittivity of 16.1 to 16.5 by axis.", "The remaining notes are on the crystal's structure and ground state.", "The ground state's two gaps alone don't show whether spin–orbit coupling has inverted the bands.", "Without spin–orbit coupling, a narrow gap in r²SCAN+rVV10 of a compound of Sb, Te, Hg or Tl can be too wide as well as too narrow.", "With spin–orbit coupling a gap in r²SCAN+rVV10 is usually too narrow, unless the bands are inverted, so it needn't be nearer the real one than the gap without."], "caution": "Some of these results are doubtful; see the notes after them.", "structure": {"cell": {"a": 6.022, "c": 12.047}, "sites": [["Ga", "8i", 0.228, 0.228, 0.1223], ["Ge", "2a", 0, 0, 0], ["Sb", "4d", 0, 0.5, 0.25], ["Te", "2b", 0, 0, 0.5]], "relaxed_in": "r²SCAN+rVV10", "starting_structure": "a calculated one, made by putting other elements into a structure from the Materials Project or the Crystallography Open Database and relaxing it with the learned potential PET-OMat"}, "values": {"host_band_gap_eV": 0.91, "stable_charges": [0, -1, -2], "further_charges_may_be_stable": true, "transition_levels": [{"charges": "0/-1", "above_valence_band_eV": null, "below_conduction_band_eV": null}, {"charges": "-1/-2", "above_valence_band_eV": 0.09, "below_conduction_band_eV": 0.83}], "formation_energy_with_fermi_level_at_valence_band_top_eV": {"0": null, "-1": 2.3, "-2": 2.39}, "formation_energy_with_fermi_level_in_mid_gap_eV": 1.48, "growth_for_these_energies": {"favours_the_defect": "most", "chemical_potentials_from_elements_at_0_K_eV": {"Ge": -0.07}, "in_equilibrium_with": ["the phases into which the crystal would decompose, in its place", "elemental Ga", "solid Ga₂GeTe from Alexandria", "solid GaTe from the Materials Project"]}, "opposite_growth": {"chemical_potentials_from_elements_at_0_K_eV": {"Ge": 0.0}, "in_equilibrium_with": ["the phases into which the crystal would decompose, in its place", "elemental Ge"], "adds_to_formation_energy_eV": 0.07}, "unpaired_electrons": {"-1": 1, "-2": 0}}, "ground_state": {"method": "r²SCAN+rVV10", "program": "our DFT code", "energy_above_hull_meV_per_atom": 5, "magnetic_order": "none"}, "notes_on_the_results": {"notes": ["Aligned by the mean electrostatic potential, HSE06's valence-band top lies 0.13 eV below r²SCAN+rVV10's, and its conduction-band bottom 0.23 eV above r²SCAN+rVV10's, whose gap is 0.55 eV with the supercell's settings. These values leave out spin–orbit coupling, which narrows the ground state's gap by 0.19 eV. Unless it is said below, a deep level stays put while those edges move, so its depth changes by that edge's shift.", "The level (0/−1) isn't given: a further hole may well be held like the one before it, but this method can't show how deeply. It isn't known whether the defect can turn positive. At a charge of −1 the hole has a wide orbital made of the band's own states, so that hole's energy is counted from the valence-band top, and moves with it from r²SCAN to HSE06.", "At a charge of −1, with one unpaired electron and 47% of the atoms' spin on two Sb, one Ga atom nearby moves 2.7 Å, into the empty site, and then has 3 Ga at 2.43 Å. At a charge of −2, one Ga atom nearby moves 2.7 Å, into the empty site, and then has 3 Ga at 2.43 Å.", "At a charge of 0 it or the atoms near it can rearrange, but the best such structure that was found misses being stable by 0.29 eV where it comes nearest: its 4 nearest Ga (at first 2.44 Å away) move by 0.3 to 0.5 Å inwards.", "These energies put the crystal 5 meV per atom above its competing phases of other formulas, which is within the functional's error, so it is taken as level with them, which narrows the chemical potentials' range or fixes them.", "These further numbers aren't settled. By r²SCAN+rVV10's own states, at +2, +1, 0, −1 and −2, (0/−1) lies 0.28 eV inside the valence band. A carrier in a wide orbital is counted from its band edge there, and moves with it from r²SCAN to HSE06. The energy of so spread a hole depends on the cell. At its one k-point, the perfect crystal's highest filled level lies 0.48 eV below the valence-band top.", "These numbers aren't settled, and are only for information. With the Fermi level at the valence-band top, the formation energy came out at 2.29 eV or less at a charge of 0. A bound isn't a run's energy, but that of the next charge with a weakly bound carrier added.", "With the Fermi level at the valence-band top, the formation energy is 2.81 eV at a charge of +2 and 2.94 eV at +1. By these runs those charges are never stable, and in a larger cell the defect may not keep them.", "At a charge of −1 and −2 it has in effect become Ga on Ge's site beside a vacancy of Ga. No barrier to that change was calculated, so a plain vacancy may persist, with other levels. Only the nearest neighbours are listed, so longer bonds may be left out."]}, "run_times": {"this_property": ["Our DFT code, r²SCAN single point, 2 runs (8 atoms): 8 s (75 k-points) and 9 s (200 k-points) on 4 vCPUs (Intel Xeon).", "Our DFT code, r²SCAN single point with band energies, 3 runs (8 atoms, 5×5×5 k-mesh): from 9 s (bands at 4 k-points) to 20 s (bands at 70 k-points) on 4 vCPUs (Intel Xeon), summing to 39 s.", "Our DFT code, HSE06 single point with band energies (8 atoms, 75 k-points, bands at 1 k-point): 53 s on 16 vCPUs (AMD EPYC).", "Our DFT code, r²SCAN DFPT Γ-point phonons, permittivity and Born charges with their ground state (8 atoms, 200 k-points, further k-points of its own for the field's response): 2.4 min on 16 vCPUs (Intel Xeon).", "pydefect, finite-size charge corrections, 20 runs: 2 to 3 s each on 4 vCPUs, summing to 42 s.", "Its runs, timed or not, include those on the perfect crystal, and any on an element, but not those behind its hull of competing phases."]}}